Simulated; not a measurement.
{"formula": "Ag2BeSnSe4", "space_group": "I-4", "property": "point defect", "of": {"defect": "Be vacancy"}, "method": {"name": "r²SCAN+rVV10 supercell at one k-point, searched from several starting structures in PBEsol, corrected for its size, and set against HSE06's band edges", "program": "VASP 6.6.1, with our DFT code for the band edges and the permittivity, and pydefect 0.10.1 for the correction", "known_error": "This sort of defect wasn't checked systematically, but donors' levels deeper than 0.1 eV were 0.4 eV from measured ones on average, and anion vacancies' 0.6 eV; formation energies were 0.5 eV off for Schottky and Frenkel pairs, nearly all in halides, and a like calculation of neutral oxygen vacancies was 0.8 eV off."}, "notes": ["Charges from +2 to −2 were calculated, in a supercell of 48 atoms whose images lie 10.9 Å apart. There, at one mean-value k-point, away from Γ, VASP relaxed 25 defect structures with PBEsol, and then, with r²SCAN+rVV10, the best at each charge that the defect held. A relaxation stops, often at its first step in the second functional, once it is predicted to gain under 4 meV more in the first or 8 meV in the second, and that gain is counted. One that runs out of steps may have up to 50 meV left. The size correction (after Kumagai and Oba) uses a static permittivity of 10.9 to 11.1 by axis.", "At a charge of 0 or above, the vacancy's holes can bond the anions around it in many ways. So further starting structures brought those anions together, or moved one towards the empty site. The most promising new structures, if any, were also relaxed in r²SCAN+rVV10, and count where it finds them clearly lower. A still lower one isn't ruled out.", "The remaining notes are on the crystal's structure and ground state.", "r²SCAN+rVV10 puts Cu's and Ag's filled d levels too high, so such a compound's gap is typically 0.6 to 1.1 eV too narrow, and can close."], "caution": "Some of these results are doubtful; see the notes after them.", "structure": {"cell": {"a": 5.965, "c": 10.844}, "sites": [["Ag", "2a", 0, 0, 0], ["Ag", "2c", 0, 0.5, 0.25], ["Be", "2b", 0, 0, 0.5], ["Sn", "2d", 0, 0.5, 0.75], ["Se", "8g", 0.2159, 0.227, 0.6127]], "relaxed_in": "r²SCAN+rVV10", "starting_structure": "a calculated one from the Alexandria database"}, "values": {"host_band_gap_eV": 1.43, "stable_charges": [0, -1, -2], "further_charges_may_be_stable": true, "transition_levels": [{"charges": "0/-1", "above_valence_band_eV": null, "below_conduction_band_eV": null}, {"charges": "-1/-2", "above_valence_band_eV": null, "below_conduction_band_eV": null}], "formation_energy_with_fermi_level_at_valence_band_top_eV": {"+1": 1.37, "0": null, "-1": null, "-2": 2.24}, "formation_energy_with_fermi_level_in_mid_gap_eV": null, "growth_for_these_energies": {"favours_the_defect": "most", "chemical_potentials_from_elements_at_0_K_eV": {"Be": -1.84}, "in_equilibrium_with": ["the phases into which the crystal would decompose, in its place", "solid BeSe from the Materials Project", "solid SnSe₂ from the Materials Project", "solid Ag₈SnSe₆ from the Materials Project", "solid AgSe₂ (structure by analogy)"]}, "opposite_growth": {"chemical_potentials_from_elements_at_0_K_eV": {"Be": -1.7}, "in_equilibrium_with": ["the phases into which the crystal would decompose, in its place", "solid BeSe from the Materials Project", "solid SnSe₂ from the Materials Project", "solid Ag₈SnSe₆ from the Materials Project", "solid AgSnSe₂ from the Materials Project"], "adds_to_formation_energy_eV": 0.14}, "unpaired_electrons": {"0": 0, "-1": 1, "-2": 0}}, "ground_state": {"method": "r²SCAN+rVV10", "program": "our DFT code", "energy_above_hull_meV_per_atom": 15, "magnetic_order": "none"}, "notes_on_the_results": {"notes": ["Aligned by the mean electrostatic potential, HSE06's valence-band top lies 0.36 eV below r²SCAN+rVV10's, and its conduction-band bottom 0.22 eV above r²SCAN+rVV10's, whose gap is 0.85 eV with the supercell's settings. These values leave out spin–orbit coupling, which narrows the ground state's gap by 0.04 eV. Unless it is said below, a deep level stays put while those edges move, so its depth changes by that edge's shift.", "It isn't clear whether one of its orbitals shifts with a band edge from r²SCAN to HSE06, which leaves its donor level, its acceptor level and its level (−1/−2) unsettled.", "At a charge of −2, its 4 nearest Se (at first 2.23 Å away) move about 0.1 Å inwards. At a charge of −1, with one unpaired electron and 41% of the atoms' spin on three Se and two Ag, its 4 nearest Se (at first 2.23 Å away) move about 0.15 Å inwards. At a charge of 0, its 4 nearest Se (at first 2.23 Å away) move by up to 0.5 Å inwards, and two Se have formed a bond of 2.55 Å.", "At a charge of +2 it or the atoms near it can rearrange, but the best such structure that was found misses being stable by 0.77 eV where it comes nearest: one Se atom nearby moves 1.9 Å, into the empty site, and then has 3 Se at 2.42 to 2.73 Å.", "These energies put the crystal 15 meV per atom above its competing phases of other formulas, which is within the functional's error, so it is taken as level with them, which narrows the chemical potentials' range or fixes them.", "At a charge of −2 the defect can capture a hole from the valence-band top, which frees 0.85 eV. Its luminescence isn't settled, since its level (−1/−2) turns on whether one of its orbitals moves with a band edge, which is in doubt, so these numbers are only for information. The atoms then move, by 1.6 amu^½ Å in mass-weighted distance, and give 0.08 eV to phonons, so the emission peaks at 0.77 eV. Of that relaxation, 0.05 eV is the correction for the cell's size, mostly for the ions' polarisation beyond it. The motion and its forces are only those within the cell. They relax too little within the cell for the phonons' energy to be told from noise, but by a classical estimate the band is 0.16 eV wide at half its height at 300 K. As it came, that energy is 24 meV, for a Huang–Rhys factor of 3.4, which is only for information. The two states' parabolas cross 1.7 eV up, which is the classical barrier to capture without light. Any error in HSE06's gap passes into these energies.", "These further numbers aren't settled. At a charge of −1 the search for a trapped hole found one that is bound by 0.66 eV, but only 16% of it lies on its leading atom. The distortion that traps the hole costs 0.22 eV, so that its light would peak at 0.56 eV.", "These numbers aren't settled, and are only for information. With the Fermi level at the valence-band top, the formation energy came out at 2.02 eV at a charge of +2, 1.25 eV at 0 and 1.39 eV at −1. Counted from the valence-band top, the runs put the level (0/−1) at 0.14 eV and the level (−1/−2) at 0.85 eV. In mid-gap the formation energy came out at 0.67 eV.", "With the Fermi level less than 0.32 eV below the conduction-band bottom its energy is below zero, so it would form until it had pushed the Fermi level back.", "At a charge of +1, where it isn't stable, the last carriers may be the band's own, which only so small a cell holds near the defect. Only the nearest neighbours are listed, so longer bonds may be left out."]}, "run_times": {"this_property": ["Our DFT code, r²SCAN single point, 2 runs (8 atoms): 10 s (4×4×4 k-mesh) and 19 s (200 k-points) on 4 vCPUs (AMD EPYC).", "Our DFT code, r²SCAN single point with band energies, 3 runs (8 atoms): from 12 s (5×5×5 k-mesh, bands at 4 k-points) to 32 s (128 k-points, bands at 97 k-points) on 4 vCPUs (AMD EPYC), summing to 59 s.", "Our DFT code, HSE06 single point with band energies (8 atoms, 75 k-points, bands at 2 k-points): 68 s on 16 vCPUs (AMD EPYC).", "Our DFT code, r²SCAN DFPT Γ-point phonons, permittivity and Born charges with their ground state (8 atoms, 128 k-points, 9×9×9 k-mesh for the density and further k-points of its own for the field's response): 1.9 min on 16 vCPUs (AMD EPYC).", "pydefect, finite-size charge corrections, 29 runs: 2 to 3 s each on 4 vCPUs (AMD EPYC), summing to 66 s.", "Its runs, timed or not, include those on the perfect crystal, and any on an element, but not those behind its hull of competing phases."]}}